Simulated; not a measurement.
{"formula": "Zn3Al4", "space_group": "P6/mmm", "property": "Bader charges", "method": {"name": "r²SCAN, with Bader's analysis of the density", "program": "our DFT code", "known_error": "In our tests on over 100 crystals, our DFT code's and VASP's mean charges of an element differed by 0.01 e in the median, and by about 0.3 e at most, in perchlorates, where our DFT code's match a calculation with all the electrons."}, "notes": ["Sites are numbered by element in the order of the structure's list, and are given only where an element's atoms differ by 0.05 e or more.", "A Bader charge is not an oxidation state: in a salt it's usually smaller, and in an alloy it also counts how the atoms share the space.", "Our own script averages the atoms' charges, and gives any maximum of the density on a bond between two like atoms of a non-metal or metalloid to those atoms.", "Electrons between the atoms, as in an electride, count as an atom's unless the density has a maximum there."], "structure": {"cell": {"a": 4.933, "c": 5.198}, "sites": [["Zn", "3f", 0.5, 0, 0], ["Al", "2d", "1/3", "2/3", 0.5], ["Al", "2e", 0, 0, 0.258]], "relaxed_in": "r²SCAN", "starting_structure": "a calculated one from the Alexandria database"}, "values": {"mean_charges_e": {"Zn": -0.43, "Al": 0.32}, "charges_of_unlike_sites_e": {"Al1": 0.23, "Al2": 0.41}, "mean_basin_volumes_Å3": {"Zn": 15.7, "Al": 15.7}}, "ground_state": {"method": "r²SCAN", "program": "our DFT code", "energy_above_hull_meV_per_atom": 104, "magnetic_order": "none"}, "run_times": {"this_property": ["Our DFT code, r²SCAN single point with Bader charges (7 atoms, 10×10×10 k-mesh): 22 s on 4 vCPUs (Intel Xeon)."]}}